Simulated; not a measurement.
{"formula": "Ta2Ni9Ge", "space_group": "P4/mmm", "property": "orbital make-up of the electronic states", "method": {"name": "r²SCAN, with Löwdin's projections of the states", "program": "our DFT code", "known_error": "In our tests on 61 crystals, our DFT code and VASP agreed within 0.05 eV on a centre and 1 point on a share nine times in ten, but another choice of orbitals often changes a share by 10 to 60% of itself, and typically moves a centre by 0.1 eV, or by 0.3 for an early metal's d and 0.7 for a metal's p."}, "notes": ["Our DFT code projects the states on free atoms' orbitals, made orthogonal by Löwdin's method, and our own script averages over energy, so counts and shares are approximate.", "A shell's centre is the mean energy of the middle 80% of its filled states, over all its element's atoms, and its marks are the means around their 10% and 90% points. Its count includes its share of the bonds, so a formally empty shell has one too.", "Energies are from the Fermi level, and states are counted down to −12 eV, or −17 for Ta 5d, Ge 4s and Ge 4p. A shell may have gaps between its marks, so its centre is a mean and needn't be a level. Weight in a distant band can pull a mark far out, and the centre too.", "Densities of states are of both spins, and are converged to about 5%, except beside narrow peaks and in dips. Those at the Fermi level are averaged over about 0.1 eV, so beside a steep edge they take in its tail.", "The rest of the states lies in shells that aren't named, such as most elements' outer s, or in no orbital, as between the atoms. Most metals' empty p shells aren't projected on, so their neighbours' counts and shares take in part of that weight.", "These states are calculated without spin–orbit coupling, which would split Ta 5d."], "caution": "The crystal's structure or ground state is in some doubt; see the notes after the results.", "values": {"filled_shells": {"Ta 5d": {"electrons_per_atom": 4.1, "centre_eV": -4.16, "lower_mark_eV": -6.0, "upper_mark_eV": -1.8}, "Ni 3d": {"electrons_per_atom": 8.8, "centre_eV": -2.73, "lower_mark_eV": -4.6, "upper_mark_eV": -1.3}, "Ge 4s": {"electrons_per_atom": 1.5, "centre_eV": -10.1, "lower_mark_eV": -11.9, "upper_mark_eV": -4.4}, "Ge 4p": {"electrons_per_atom": 3.3, "centre_eV": -4.87, "lower_mark_eV": -7.3, "upper_mark_eV": -1.2}}, "states_at_the_fermi_level_per_eV_per_atom": 0.69, "mean_states_per_eV_per_atom_in_ranges_from_the_fermi_level": {"−1.5 to 0 eV": 0.76, "−0.3 to 0 eV": 0.39, "0 to 0.3 eV": 1.38, "0 to 1.5 eV": 0.82}, "shares_at_the_fermi_level_percent": {"Ni 3d": 58, "Ta 5d": 21, "Ge 4p": 10, "the rest": 11}, "states_at_the_fermi_level_per_eV_per_atom_of_its_element": {"Ta 5d": 0.89, "Ni 3d": 0.53, "Ge 4s": 0.017, "Ge 4p": 0.8}}, "structure": {"cell": {"a": 3.617, "c": 10.765}, "sites": [["Ta", "2g", 0, 0, 0.3266], ["Ni", "1c", 0.5, 0.5, 0], ["Ni", "2e", 0, 0.5, 0.5], ["Ni", "2h", 0.5, 0.5, 0.3335], ["Ni", "4i", 0, 0.5, 0.1642], ["Ge", "1a", 0, 0, 0]], "relaxed_in": "r²SCAN", "starting_structure": "a calculated one from the Alexandria database"}, "ground_state": {"method": "r²SCAN", "program": "our DFT code", "energy_above_hull_meV_per_atom": 54, "magnetic_order": "ferromagnetic", "kind_of_order_is_decided_in_this_method": false}, "notes_on_the_results": {"notes": ["Within 1.5 eV of the Fermi level the density of states, per eV and atom and averaged over about 0.1 eV, is highest (1.71) at −1.35 eV. Within 1.5 eV of the Fermi level it is lowest (0.19) at −0.40 eV.", "The remaining notes are on the crystal's structure and ground state.", "The magnetic order is undecided, since the lowest states are too close to rank with confidence. DFT often gives a metal weak moments that the real one lacks, so this one's may not be real."]}, "run_times": {"this_property": ["Our DFT code, r²SCAN single point with density of states (12 atoms, 400 k-points, 1,944-point k-mesh for the density of states, spin-polarised): 70 s on 16 vCPUs (AMD EPYC)."]}}